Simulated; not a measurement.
{"formula": "Ba2Au3Al4Sn", "space_group": "P-4m2", "property": "plasma frequency and Fermi velocity", "method": {"name": "r²SCAN", "program": "The DFT code and BoltzTraP2 26.3.1", "known_error": "In our tests on 28 metals, its plasma frequencies missed the measured ones by 13% in the median and were mostly too high, most of all in the magnets Fe and FeSn, at 1.7 and 2.6 times the measured."}, "notes": ["BoltzTraP2 interpolated the bands from 1440 irreducible k-points. The sums over the Fermi surface are at 300 K, without spin–orbit coupling. The plasma frequency is Drude's, unscreened. All electrons are taken to have one mean free path λ, which isn't calculated. Correlations that make electrons heavier are left out."], "structure": {"cell": {"a": 4.636, "c": 10.889}, "sites": [["Ba", "2g", 0, 0.5, 0.2535], ["Au", "1a", 0, 0, 0], ["Au", "2g", 0, 0.5, 0.6186], ["Al", "1c", 0.5, 0.5, 0.5], ["Al", "1d", 0, 0, 0.5], ["Al", "2g", 0, 0.5, 0.8588], ["Sn", "1b", 0.5, 0.5, 0]], "relaxed_in": "r²SCAN", "starting_structure": "a calculated one from the Alexandria database"}, "values": {"plasma_frequency_eV": 4.13, "rms_fermi_velocity_1e5_m_per_s": 5.75, "resistivity_times_mean_free_path_1e-16_ohm_m2": 17.4, "lowest_plasma_frequency_eV": 2.79, "highest_plasma_frequency_eV": 4.66, "resistivity_times_mean_free_path_along_best_axis_1e-16_ohm_m2": 13.6, "resistivity_times_mean_free_path_along_worst_axis_1e-16_ohm_m2": 39.1}, "ground_state": {"method": "r²SCAN", "program": "dft", "energy_above_hull_meV_per_atom": 72, "magnetic_order": "none"}, "notes_on_the_results": {"notes": ["The plasma frequency is 4.66 eV in the ab plane and 2.79 along c, with a root mean square of 4.13. On their own k-mesh, these sums have 0.46 states per eV and atom at the Fermi level.", "The resistivity times λ is 13.6 × 10⁻¹⁶ Ω m² in the ab plane and 39.1 along c, with a harmonic mean of 17.4."]}, "run_times": {"this_property": ["r²SCAN single point with band energies (10 atoms, 196 k-points, bands at 40 k-points): 47 s on 4 vCPUs (Intel Xeon).", "r²SCAN single point with band energies, 8 runs (10 atoms, 196 k-points): from 13 s (bands at 98 k-points) to 51 s (bands at 1,440 k-points) on 16 vCPUs (Intel Xeon), summing to 3.8 min.", "BoltzTraP2, band interpolation and Boltzmann transport, 5 runs (10 atoms): from 3 s (5 bands, 40 irreducible k-points) to 18 s (6 bands, 1,440 irreducible k-points) on 4 vCPUs (AMD EPYC), summing to 37 s.", "Together these used 66 vCPU-minutes."]}}